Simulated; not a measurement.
{"formula": "CaPdIn4", "space_group": "Pmma", "property": "electric field gradients and quadrupole couplings", "method": {"name": "r²SCAN", "program": "dft", "known_error": "In our tests on 74 crystals, 83 quadrupole couplings of various elements lay typically 10% from the measured ones, and within 25% four times in five, though small ones can be far off."}, "notes": ["Spin–orbit coupling is left out, which can move the gradients at and beside In. In our tests it moved some heavy elements' by next to nothing, and Bi's in Bi₂Se₃ by over half."], "caution": "Some of these results are doubtful; see the notes after them.", "values": {"sites": null}, "structure": {"cell": {"a": 8.537, "b": 4.358, "c": 7.639}, "sites": [["Ca", "2e", 0.25, 0, 0.3935], ["Pd", "2e", 0.25, 0, 0.794], ["In", "2a", 0, 0, 0], ["In", "2f", 0.25, 0.5, 0.069], ["In", "4j", 0.0621, 0.5, 0.6854]], "relaxed_in": "r²SCAN", "starting_structure": "a calculated one from the Alexandria database"}, "ground_state": {"method": "r²SCAN", "program": "dft", "energy_above_hull_meV_per_atom": 59, "magnetic_order": "none"}, "notes_on_the_results": {"notes": ["The gradients are for atoms at rest. Vzz is the tensor's principal value of largest size, in 10²¹ V/m², and η its asymmetry. C_Q is the size of eQVzz/h, for ¹¹⁵In, which has spin 9/2 and Q = +772 mb (Stone, IAEA, INDC(NDS)-0833, 2021). A site's number counts its element's sites in the structure's order. None is given as a value, since a gradient at In didn't settle.", "At In1, Vzz = −15.3 towards a neighbouring Pd and η = 0.19, so ¹¹⁵In has C_Q = 286 MHz and its highest NQR line at 47.6 MHz.", "The gradient at In2 didn't settle, since its Vzz of about −1.56 changes by 0.48 on a coarser mesh of k-points.", "At In3, Vzz = +7.04 at 87° to its shortest bond (to Pd) and η = 0.45, so ¹¹⁵In has C_Q = 131 MHz and its highest NQR line at 21.6 MHz.", "By Löwdin's projections, In1's p orbital along the axis of Vzz holds 0.78 electrons, and the two across it 0.63 each on average; In3's p orbital along the axis of Vzz holds 0.65 electrons, and the two across it 0.75 each on average. These counts move charge from anions to cations, so they compare only between sites with like neighbours, and to about 0.03 electron. In our tests an imbalance of under 0.2 electron followed the gradient poorly.", "Vzz at other sites: Ca −1.77 (with η = 0.82, so of unsure sign), Pd +1.59 (with η = 0.96, so of unsure sign). Vzz at Pd is unsure, since it changes much with the k-points.", "At another element's site that isn't called unsure, a coarser mesh of k-points may change the gradient by up to a quarter, or by 0.04 × 10²¹ V/m² where it is small.", "The remaining notes are on the crystal's structure and ground state.", "Another structure of this formula, one from the Materials Project in space group Cmcm, lies 48 meV per atom below the crystal."]}, "run_times": {"this_property": ["r²SCAN single point with electric field gradients, 2 runs (12 atoms): 19 s (320 k-points) and 25 s (660 k-points) on 16 vCPUs (Intel Xeon).", "r²SCAN single point (12 atoms, 320 k-points): 19 s on 16 vCPUs (Intel Xeon).", "Together these used 17 vCPU-minutes."]}}